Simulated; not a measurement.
{"stack_from_the_bottom_up": "Al3Sc(111) | RhAl(110)", "subject": "The electrical resistance and the adhesion of a clean, sharp join of two conductors, as at the floor of a via in a chip's wiring.", "series": ["Sharp joins with Al3Sc(111) (what changes is the other conductor, and with it the match of the lattices)", "Sharp joins with RhAl(110) (what changes is the other conductor, and with it the match of the lattices)"], "method": {"structure": "Plane-wave PAW r²SCAN in our DFT code, at 0 K, with a smooth cutoff centred on 450 eV and no spin–orbit coupling. The slab has 220 atoms and 148 Å², with vacuum beyond it and a dipole correction. Its crystals share one plane lattice, at which each bulk was relaxed along the normal. Each lead's outer planes keep that bulk's spacing, and the upper ones move as one block. The rest was relaxed with 6 k-points in the plane and 0.2 eV of Gaussian smearing, without spin.", "search": "The learned potentials PET-MAD-XS and PET-MAD proposed forms, in 360 relaxations and short anneals. Those varied each crystal's translation and twin, and the number of each lead's atoms at its face (by whole formula units), which come from or go to its bulk. 2 of 2 independent searches ended within 0.01 J/m² of PET-MAD's lowest. r²SCAN relaxed 6 forms, and the lowest that kept both leads' crystals whole is given. The faces, their terminations and orientation, and the repeat were chosen, and not searched. The interfaces were kept sharp, so mixing and reaction weren't tried.", "resistance": "Landauer transmission at zero bias between two semi-infinite perfect crystals, from plane-wave PAW DFT in our DFT code, in r²SCAN, PBEsol and LAK (the meta-GGA of Lebeda, Aschebrock and Kümmel), all on one structure. The junction's potential comes from a slab of 420 atoms, with about 15 Å or more of each crystal, k-points that span 38 Å or more, a Gaussian smearing of 0.1 eV and no search for lower electronic states. Each crystal's potential comes from a bulk run of its own. The plane waves fade out smoothly around 450 eV in r²SCAN, 360 eV in PBEsol and 570 eV in LAK. The conductance per area, G, is averaged over the electrons' energies at 300 K, with the atoms at rest, and is summed over 481 inequivalent k-points in r²SCAN, which the program refined. With G₁ and G₂ the perfect crystals' ballistic conductances, the specific resistance is 1/G − (1/G₁ + 1/G₂)/2, a formula that takes the arriving electrons' directions to be randomised. 1 fΩ m² is 10⁻¹⁵ Ω m².", "adhesion": "The work of adhesion parts two materials. A bare lead is left with a perfect, pure face, for which any atoms come from or go to its bulk. Each half keeps the stack's plane lattice, and was shaken and relaxed by r²SCAN, with no search for reconstructions. The energies are single points with 12 k-points and 0.15 eV of smearing, extrapolated to none, each with a search for lower electronic states, which tries other magnetic orders in r²SCAN only. PBEsol and RPBE use r²SCAN's structures, scaled evenly to their own mean volume of the two leads."}, "checks_and_errors": {"resistance": "This method missed its lab check. On sharp joins of 27 pairs of elemental metals, the main method differed from the resistances measured in cold, mostly sputtered multilayers by a factor of 1.8 on average, with 16 too high, and several off by over threefold. A magnet counted by a quarter of the sum of its two spins' resistances. Without the 4 pairs that mix most in those samples the mean factor was 1.6. Where two pairs' measurements differ by over 75%, it ordered them rightly 83% of the time. Through a layer of h-BN it was many orders of magnitude under the one measurement, whose transferred sheet may not have been in clean contact. We found no usable measurement for a conducting liner, a residue or a compound's join. As a second code, SIESTA with TBtrans repeated 88 of our smaller junctions in PBEsol, on the same structures and by the same formula. Of those, 53 had a liner or residue, and 81 were drawn at random. It gave no result on 2 more. It hadn't finished 2 more. Our DFT code's whole resistance differed from SIESTA's by a median 1.9%, and by at most 17%.", "adhesion": "Works of adhesion missed our lab check, on 12 similar pairs, nearly all with Cu. Clean cells at 0 K differed from the measurements, most of which were made hot, by 99% of their size on average (10 too high).", "our_tests_of_these_stacks": "In 12 stacks, longer leads with refined k-points moved the resistance by under 4%, but by 9% through graphene. In eight, denser k-points moved the work by under 1%. Relaxing 4 Å more of each lead moved the work by up to 3%, and the resistance by up to 4% in six joins and by 5, 9 and 21% through three crystalline films. In 12 joins drawn at random, a search of twice the effort from another seed found a form over 0.01 J/m² lower once, by 0.02 J/m². Another orientation can change both values far more. ", "limits": "A real join is often rough, mixed or contaminated. A small repeat has no widely spaced misfit dislocations, and fixes the crystals' orientation and strain."}, "layers_in_r²SCAN": {"lower Al3Sc": {"crystal": "L12", "surface_cells": 5, "principal_strains_in_the_plane_percent": [1.5, 0.5], "strain_along_the_normal_percent": -0.4}, "upper RhAl": {"crystal": "CsCl type", "surface_cells": 12, "principal_strains_in_the_plane_percent": [-0.5, -1.5], "strain_along_the_normal_percent": 0.7, "least_angle_between_its_closest_rows_and_those_of_the_crystal_below_deg": 19}, "atoms_added_to_the_lower_and_the_upper_lead's_perfect_face": [0, 0]}, "resistance": {"by_method": {"r²SCAN": {"specific_resistance_fOhm_m2": 3.61, "conductance_per_fOhm_m2": 0.1749, "perfect_crystal's_ballistic_conductance_per_fOhm_m2": {"lower Al3Sc": 0.54, "upper RhAl": 0.423}, "percent_of_channels_reflected": {"lower Al3Sc": 67.6, "upper RhAl": 58.7}, "percent_that_must_reflect_for_want_of_a_channel_at_the_same_wavevector_of_this_cell": {"lower Al3Sc": 25.0, "upper RhAl": 4.0}, "program's_estimate_of_the_k_sum's_error_in_the_conductance_percent": 0.7}, "PBEsol": {"specific_resistance_fOhm_m2": 3.54, "conductance_per_fOhm_m2": 0.1783, "perfect_crystal's_ballistic_conductance_per_fOhm_m2": {"lower Al3Sc": 0.544, "upper RhAl": 0.434}, "percent_of_channels_reflected": {"lower Al3Sc": 67.2, "upper RhAl": 58.9}, "percent_that_must_reflect_for_want_of_a_channel_at_the_same_wavevector_of_this_cell": {"lower Al3Sc": 24.0, "upper RhAl": 4.0}, "program's_estimate_of_the_k_sum's_error_in_the_conductance_percent": 0.7}, "LAK": {"specific_resistance_fOhm_m2": 3.76, "conductance_per_fOhm_m2": 0.1692, "perfect_crystal's_ballistic_conductance_per_fOhm_m2": {"lower Al3Sc": 0.539, "upper RhAl": 0.408}, "percent_of_channels_reflected": {"lower Al3Sc": 68.6, "upper RhAl": 58.5}, "percent_that_must_reflect_for_want_of_a_channel_at_the_same_wavevector_of_this_cell": {"lower Al3Sc": 27.0, "upper RhAl": 4.0}, "program's_estimate_of_the_k_sum's_error_in_the_conductance_percent": 0.7}}, "range_across_methods_as_percent_of_their_mean": 6.0, "what_it_adds_to_a_via_of_10_by_10_nm_in_r²SCAN_ohm": 36.1, "specific_resistance_if_the_join_scattered_every_electron_at_random_from_r²SCAN's_leads_fOhm_m2": 2.11}, "adhesion": {"lower Al3Sc | upper RhAl": {"work_of_adhesion_J_m2": {"r²SCAN": 2.53, "PBEsol": 2.68, "RPBE": 2.07}, "work_functions_of_the_parted_faces_in_r²SCAN_eV": {"lower half": 4.31, "upper half": 4.94}}}, "other_low_forms": [{"r²SCAN_energy_over_the_given_form_J_m2": 0.005, "r²SCAN_specific_resistance_fOhm_m2": 3.46}], "with_copper_for_comparison": {"Cu(111) | Al3Sc(111)": {"specific_resistance_fOhm_m2": {"r²SCAN": 1.59, "PBEsol": 1.6, "LAK": 1.6}, "work_of_adhesion_J_m2": {"r²SCAN": 2.57, "PBEsol": 2.73, "RPBE": 1.98}}}, "bonds_and_charges_in_r²SCAN": {"lower Al3Sc | upper RhAl": {"spacing_of_the_two_first_layers_A": 2.37, "their_ranges_of_heights_A": [0.31, 0.45], "pairs_of_the_two_materials": {"Al-Al": {"shortest_A": 2.6, "within_2.9_A": {"per_nm2": 6.1, "mean_A": 2.68}}, "Al-Rh": {"shortest_A": 2.47, "within_3.16_A": {"per_nm2": 14.9, "mean_A": 2.77}}, "Sc-Al": {"shortest_A": 2.72, "within_3.19_A": {"per_nm2": 4.1, "mean_A": 2.97}}, "Sc-Rh": {"shortest_A": 2.61, "within_3.44_A": {"per_nm2": 5.4, "mean_A": 2.98}}}, "atoms_at_the_interface": {"lower Al3Sc": {"Al": {"atoms": 15, "mean_bader_charge_e": 0.04}, "Sc": {"atoms": 5, "mean_bader_charge_e": 1.33}}, "upper RhAl": {"Rh": {"atoms": 12, "mean_bader_charge_e": -2.39}, "Al": {"atoms": 12, "mean_bader_charge_e": 1.83}}}}, "the leads' deeper relaxed planes": {"lower Al3Sc": {"Al": {"atoms": 30, "mean_bader_charge_e": -0.43}, "Sc": {"atoms": 10, "mean_bader_charge_e": 1.29}}, "upper RhAl": {"Rh": {"atoms": 24, "mean_bader_charge_e": -2.18}, "Al": {"atoms": 24, "mean_bader_charge_e": 2.16}}}, "net_bader_charge_e_per_nm2": {"lower Al3Sc": 5.1, "upper RhAl": -5.1}}, "structure": {"about": "The relaxed slab. Its first 40 atoms and its next 48 are perfect crystal, which the lower and the upper lead continue.", "cell_A": [[10.164, 0.0, 0.0], [-5.082, 14.5201, 0.0], [0.0, 0.0, 34.0]], "atoms_A": [["Al", 8.472, 0.0, 8.85], ["Al", -1.692, 5.808, 8.85], ["Al", -1.692, 11.616, 8.85], ["Al", 3.39, 2.904, 8.85], ["Al", 3.39, 8.712, 8.85], ["Al", 5.931, 10.164, 8.85], ["Al", 0.849, 1.452, 8.85], ["Al", 0.849, 7.26, 8.85], ["Al", 0.849, 13.068, 8.85], ["Al", 5.931, 4.356, 8.85], ["Al", -4.233, 13.068, 8.85], ["Al", 0.849, 4.356, 8.85], ["Al", 0.849, 10.164, 8.85], ["Al", 5.931, 1.452, 8.85], ["Al", 5.931, 7.26, 8.85], ["Sc", 3.39, 11.616, 8.85], ["Sc", 8.472, 2.904, 8.85], ["Sc", -1.692, 8.712, 8.85], ["Sc", 3.39, 0.0, 8.85], ["Sc", 3.39, 5.808, 8.85], ["Al", 6.778, 2.904, 6.5], ["Al", 6.778, 8.712, 6.5], ["Al", 1.696, 0.0, 6.5], ["Al", 1.696, 5.808, 6.5], ["Al", 1.696, 11.616, 6.5], ["Al", 4.237, 13.068, 6.5], ["Al", -0.845, 4.356, 6.5], ["Al", -0.845, 10.164, 6.5], ["Al", 4.237, 1.452, 6.5], ["Al", 4.237, 7.26, 6.5], ["Al", 9.319, 1.452, 6.5], ["Al", -0.845, 7.26, 6.5], ["Al", -0.845, 13.068, 6.5], ["Al", 4.237, 4.356, 6.5], ["Al", 4.237, 10.164, 6.5], ["Sc", 6.778, 0.0, 6.5], ["Sc", 6.778, 5.808, 6.5], ["Sc", -3.386, 11.616, 6.5], ["Sc", 1.696, 2.904, 6.5], ["Sc", 1.696, 8.712, 6.5], ["Rh", 6.102, 10.362, 24.678], ["Rh", 2.714, 12.782, 24.678], ["Rh", 4.408, 0.682, 24.678], ["Rh", 1.02, 3.102, 24.678], ["Rh", 7.796, 5.522, 24.678], ["Rh", 4.408, 7.942, 24.678], ["Rh", 1.02, 10.362, 24.678], ["Rh", -2.368, 12.782, 24.678], ["Rh", 9.49, 0.682, 24.678], ["Rh", 6.102, 3.102, 24.678], ["Rh", 2.714, 5.522, 24.678], ["Rh", -0.674, 7.942, 24.678], ["Al", 5.255, 12.782, 24.678], ["Al", 6.949, 0.682, 24.678], ["Al", 3.561, 3.102, 24.678], ["Al", 0.173, 5.522, 24.678], ["Al", 6.949, 7.942, 24.678], ["Al", 3.561, 10.362, 24.678], ["Al", 0.173, 12.782, 24.678], ["Al", 1.867, 0.682, 24.678], ["Al", 8.643, 3.102, 24.678], ["Al", 5.255, 5.522, 24.678], ["Al", 1.867, 7.942, 24.678], ["Al", -1.521, 10.362, 24.678], ["Rh", 4.408, 11.572, 26.799], ["Rh", 1.02, 13.992, 26.799], ["Rh", 2.714, 1.892, 26.799], ["Rh", -0.674, 4.312, 26.799], ["Rh", 6.102, 6.732, 26.799], ["Rh", 2.714, 9.152, 26.799], ["Rh", -0.674, 11.572, 26.799], ["Rh", -4.062, 13.992, 26.799], ["Rh", 7.796, 1.892, 26.799], ["Rh", 4.408, 4.312, 26.799], ["Rh", 1.02, 6.732, 26.799], ["Rh", -2.368, 9.152, 26.799], ["Al", 3.561, 13.992, 26.799], ["Al", 5.255, 1.892, 26.799], ["Al", 1.867, 4.312, 26.799], ["Al", -1.521, 6.732, 26.799], ["Al", 5.255, 9.152, 26.799], ["Al", 1.867, 11.572, 26.799], ["Al", -1.521, 13.992, 26.799], ["Al", 0.173, 1.892, 26.799], ["Al", 6.949, 4.312, 26.799], ["Al", 3.561, 6.732, 26.799], ["Al", 0.173, 9.152, 26.799], ["Al", -3.215, 11.572, 26.799], ["Al", -1.834, 5.721, 15.993], ["Al", -1.664, 11.598, 15.847], ["Al", 3.424, 2.918, 16.136], ["Al", 3.426, 8.712, 15.911], ["Al", 8.511, 0.087, 15.823], ["Al", 1.007, 1.368, 16.001], ["Al", 0.852, 7.375, 15.934], ["Al", 0.85, 12.987, 15.976], ["Al", 5.82, 4.354, 15.94], ["Al", 5.953, 10.205, 15.99], ["Al", 0.722, 4.443, 15.947], ["Al", 0.913, 10.197, 16.015], ["Al", 6.103, 1.324, 15.951], ["Al", 5.84, 7.329, 15.932], ["Al", -4.265, 13.063, 16.011], ["Sc", 8.499, 2.909, 15.859], ["Sc", -1.67, 8.694, 15.897], ["Sc", 3.488, 0.008, 15.893], ["Sc", 3.284, 5.776, 15.857], ["Sc", 3.404, 11.646, 15.862], ["Al", 6.763, 8.706, 13.596], ["Al", 1.72, 0.011, 13.611], ["Al", 1.65, 5.83, 13.568], ["Al", 1.694, 11.621, 13.579], ["Al", 6.773, 2.889, 13.575], ["Al", -0.854, 4.366, 13.571], ["Al", -0.85, 10.174, 13.568], ["Al", 4.273, 1.463, 13.613], ["Al", 4.205, 7.254, 13.575], ["Al", 4.261, 13.078, 13.564], ["Al", -0.852, 7.252, 13.583], ["Al", -0.83, 13.067, 13.582], ["Al", 4.225, 4.348, 13.593], ["Al", 4.244, 10.147, 13.587], ["Al", 9.349, 1.451, 13.546], ["Sc", 6.752, 5.806, 13.578], ["Sc", -3.395, 11.624, 13.59], ["Sc", 1.718, 2.925, 13.64], ["Sc", 1.681, 8.735, 13.554], ["Sc", 1.714, 14.499, 13.525], ["Al", 5.091, 11.615, 11.21], ["Al", 0.016, 2.905, 11.214], ["Al", -0.004, 8.715, 11.205], ["Al", 5.079, 0.005, 11.203], ["Al", 5.07, 5.805, 11.215], ["Al", -2.545, 7.262, 11.219], ["Al", -2.531, 13.073, 11.212], ["Al", 2.535, 4.354, 11.22], ["Al", 2.546, 10.166, 11.206], ["Al", 7.638, 1.46, 11.204], ["Al", -2.539, 10.168, 11.216], ["Al", 2.553, 1.452, 11.235], ["Al", 2.536, 7.26, 11.203], ["Al", 2.55, 13.068, 11.189], ["Al", 7.618, 4.355, 11.209], ["Sc", 5.08, 8.707, 11.247], ["Sc", 0.017, -0.001, 11.239], ["Sc", -0.005, 5.813, 11.235], ["Sc", 0.005, 11.623, 11.235], ["Sc", 5.083, 2.904, 11.253], ["Rh", 1.108, 6.701, 18.301], ["Rh", -2.439, 9.194, 18.346], ["Rh", 4.516, 11.558, 18.27], ["Rh", 0.949, 14.005, 18.26], ["Rh", 2.669, 1.854, 18.308], ["Rh", -0.673, 4.374, 18.18], ["Rh", 6.14, 6.706, 18.317], ["Rh", 2.678, 9.232, 18.248], ["Rh", -0.642, 11.532, 18.106], ["Rh", -4.018, 14.046, 18.271], ["Rh", 7.737, 1.774, 18.189], ["Rh", 4.423, 4.317, 18.205], ["Al", 0.135, 9.08, 18.343], ["Al", -3.164, 11.615, 18.369], ["Al", 3.581, 13.908, 18.352], ["Al", 5.164, 1.893, 18.342], ["Al", 1.921, 4.297, 18.332], ["Al", -1.483, 6.804, 18.373], ["Al", 5.215, 9.103, 18.359], ["Al", 1.88, 11.608, 18.345], ["Al", -1.524, 13.945, 18.554], ["Al", 0.093, 1.95, 18.369], ["Al", 6.991, 4.266, 18.334], ["Al", 3.612, 6.808, 18.439], ["Rh", -0.672, 7.944, 20.463], ["Rh", 6.102, 10.373, 20.509], ["Rh", 2.722, 12.778, 20.443], ["Rh", 4.41, 0.691, 20.514], ["Rh", 1.008, 3.113, 20.445], ["Rh", 7.809, 5.51, 20.448], ["Rh", 4.41, 7.957, 20.496], ["Rh", 1.008, 10.372, 20.433], ["Rh", -2.366, 12.765, 20.523], ["Rh", 9.483, 0.679, 20.44], ["Rh", 6.1, 3.089, 20.434], ["Rh", 2.728, 5.514, 20.474], ["Al", -1.516, 10.373, 20.391], ["Al", 5.271, 12.788, 20.404], ["Al", 6.943, 0.672, 20.399], ["Al", 3.559, 3.106, 20.395], ["Al", 0.178, 5.517, 20.393], ["Al", 6.942, 7.943, 20.423], ["Al", 3.57, 10.368, 20.391], ["Al", 0.179, 12.768, 20.394], ["Al", 1.855, 0.69, 20.453], ["Al", 8.631, 3.095, 20.357], ["Al", 5.262, 5.507, 20.401], ["Al", 1.872, 7.957, 20.395], ["Rh", -2.356, 9.142, 22.56], ["Rh", 4.394, 11.582, 22.56], ["Rh", 1.029, 13.987, 22.553], ["Rh", 2.71, 1.902, 22.562], ["Rh", -0.673, 4.308, 22.545], ["Rh", 6.106, 6.726, 22.556], ["Rh", 2.707, 9.158, 22.553], ["Rh", -0.669, 11.568, 22.558], ["Rh", -4.07, 13.995, 22.567], ["Rh", 7.798, 1.893, 22.54], ["Rh", 4.412, 4.308, 22.553], ["Rh", 1.018, 6.734, 22.549], ["Al", -3.221, 11.56, 22.602], ["Al", 3.561, 13.996, 22.576], ["Al", 5.263, 1.898, 22.589], ["Al", 1.866, 4.315, 22.577], ["Al", -1.521, 6.723, 22.578], ["Al", 5.258, 9.159, 22.592], ["Al", 1.863, 11.568, 22.572], ["Al", -1.517, 13.994, 22.599], ["Al", 0.169, 1.893, 22.57], ["Al", 6.951, 4.309, 22.565], ["Al", 3.56, 6.73, 22.583], ["Al", 0.178, 9.158, 22.577]]}, "run_times": ["r²SCAN relaxation of a bulk crystal, in our DFT code, 2 runs (2 to 4 atoms): 8 to 11 s each on 16 vCPUs (AMD EPYC, Intel Xeon).", "r²SCAN relaxation of the bulk crystals on their common plane lattice, in our DFT code (4 atoms): 83 s on 16 vCPUs (Intel Xeon).", "search for the stack's forms with the learned potentials PET-MAD-XS and PET-MAD, 2 runs (220 atoms): 1,124 to 1,130 s each on 16 vCPUs (AMD EPYC).", "r²SCAN relaxation of the stack, in our DFT code, 6 runs (216 to 220 atoms): 167 to 1,409 s each on 32 vCPUs (AMD EPYC, AMD EPYC 9755, Intel Xeon).", "r²SCAN single point of a strained bulk crystal, in our DFT code, 2 runs (2 to 4 atoms): 49 to 74 s each on 16 vCPUs (AMD EPYC).", "r²SCAN single point, in our DFT code, 3 runs (120 to 220 atoms): 39 to 75 s each on one H100.", "r²SCAN relaxation of one of the parted halves, in our DFT code (100 atoms): 209 s on 16 vCPUs (Intel Xeon).", "r²SCAN single point, in our DFT code (100 atoms): 890 s on 16 vCPUs (Intel Xeon 6975P-C).", "PBEsol relaxation of a bulk crystal, in our DFT code, 2 runs (2 to 4 atoms): 8 s each on 16 vCPUs (AMD EPYC).", "PBEsol single point, in our DFT code (100 atoms): 434 s on 16 vCPUs (Intel Xeon 6975P-C).", "RPBE relaxation of a bulk crystal, in our DFT code, 2 runs (2 to 4 atoms): 9 to 12 s each on 16 vCPUs (AMD EPYC).", "RPBE single point, in our DFT code (100 atoms): 263 s on 16 vCPUs (AMD EPYC 9R45).", "r²SCAN relaxation of one of the parted halves, in our DFT code (120 atoms): 14 s on one H100.", "PBEsol single point, in our DFT code, 2 runs (120 to 220 atoms): 23 to 38 s each on one H100.", "RPBE single point, in our DFT code, 2 runs (120 to 220 atoms): 23 to 42 s each on one H100.", "r²SCAN transmission in our DFT code, 3 runs (420 atoms): 254 to 1,734 s each on one H100.", "PBEsol transmission in our DFT code, 2 runs (420 atoms): 201 to 1,147 s each on one H100.", "LAK transmission in our DFT code, 2 runs (420 atoms): 697 to 5,946 s each on one H100."]}